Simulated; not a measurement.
{"formula": "Zr4Ru3Cu", "space_group": "Pmmm", "property": "optical response and colour of a metal", "method": {"name": "r²SCAN", "program": "dft", "known_error": "In our tests on 21 metals, its reflectance near 633 nm missed the measured one by 4 percentage points in the median, but by 19 to 28 in copper, TiN and AuAl₂, and in an earlier test by 38 in VN."}, "notes": ["The spectrum is that of independent particles, without local fields or spin–orbit coupling. The free electrons' damping isn't calculated, but taken as 0.1 eV. The transitions between bands are smeared by 0.1 eV, and their lifetimes, which would smooth peaks and dips, are left out.", "A reflectance is a flat surface's at normal incidence, and the colour is that of its mirror reflection in daylight. They and ε are means over polarisations. The film is free-standing and has that mean ε, and the sunlight is AM1.5G. The sphere is far smaller than the wavelength, and a value for a range is a mean over photon energy. The dip is the lowest clear local minimum from 390 to 750 nm, and its place is only rough.", "The lowest plasmon is taken as the first energy at which ε₁ rises through zero with an ε₂ under 2, or under 5 if that zero is sharp. The strongest peak of energy loss can lie far higher. Over 8 eV ε₁ often grazes zero, so the plasmon can be many eV wide, and another zero could have counted. Its energy hasn't been tested against measurement."], "structure": {"cell": {"a": 3.247, "b": 4.612, "c": 9.253}, "sites": [["Zr", "1a", 0, 0, 0], ["Zr", "1c", 0, 0, 0.5], ["Zr", "2r", 0, 0.5, 0.2496], ["Ru", "1f", 0.5, 0.5, 0], ["Ru", "2s", 0.5, 0, 0.2492], ["Cu", "1h", 0.5, 0.5, 0.5]], "relaxed_in": "r²SCAN", "starting_structure": "a calculated one from the Alexandria database"}, "values": {"unscreened_plasma_energy_of_free_electrons_eV": 4.41, "least_unscreened_plasma_energy_over_polarisations_eV": 3.62, "polarisation_of_plasmon_and_onset": "along a", "lowest_plasmon_eV": 12.75, "interband_onset_eV": null, "reflectance_percent": {"450 nm": 46, "550 nm": 50, "633 nm": 58, "650 nm": 59}, "permittivity_at_633_nm": {"ε1": -2.6, "ε2": 24}, "dip_in_reflectance": {"wavelength_nm": 450, "reflectance_percent": 46}, "interband_ε2": {"0.5 eV": 38, "0.75 eV": 33, "1 eV": 32, "1.25 eV": 38, "1.5 eV": 32, "2 eV": 22, "3 eV": 17, "5 eV": 14}, "plasmonic_quality_−ε1/ε2_at_633_nm": 0.11, "colour_CIELAB": {"L*": 77, "a*": 5, "b*": 6, "C*": 7}, "sunlight_absorbed_by_an_opaque_piece_percent": 43, "daylight_through_a_10_nm_film_percent": 25, "width_of_hyperbolic_range_eV": 0.0, "absorption_of_a_small_sphere_in_water_um2_per_um3": {"400 to 700 nm": 13, "700 to 1350 nm": 4.1}, "mean_interband_ε2_from_800_to_2500_nm": 34}, "ground_state": {"method": "r²SCAN", "program": "dft", "energy_above_hull_meV_per_atom": 23, "magnetic_order": "none"}, "notes_on_the_results": {"notes": ["The free electrons' plasma energy is 4.41 eV (4.9 along a, 4.7 along b and 3.6 along c). The plasmon is given for light polarised along a, where the crystal conducts best. That polarisation's ε₁ first rises through zero at 0.97 eV, but with an ε₂ of 28 that is too damped to count as a plasmon. The lowest zero that is sharp, or has little loss, is the plasmon at 12.75 eV.", "Up to 8 eV, the mean ε₂ of the transitions between bands has a local peak of 21 at 3.7 eV. For light polarised along a, the ε₂ of the transitions between bands is already over 1 at 0.3 eV, the lowest energy that is looked at, so no onset is given. A clear window, in which it stays under 1 just above the plasmon, is looked for only where the plasmon lies under 5 eV.", "At 633 nm, depending on the polarisation, it reflects 59% along a, 55% along b and 61% along c, a contrast of 6 points.", "The absorption of a small sphere of it in water has no strong, clear peak between 0.5 and 5 eV, but rises to 39 μm² per μm³ by 5 eV. The sphere's plasmon needs ε₁ near −3.5 and a small ε₂.", "From 1.33 eV to 1.84 eV, ε₁ is negative for one polarisation and positive for another, and that is the widest of several such stretches. But to count as hyperbolic it has to be larger in size than ε₂ in both, and no such range is 0.05 eV wide. Within that stretch it comes nearest at 1.68 eV, where ε is 5.2 + 31i along a, −3.0 + 27i along b and −2.6 + 32i along c."]}, "run_times": {"this_property": ["r²SCAN single point with independent-particle optics (8 atoms, 420 k-points, 210-point k-mesh for the optics, 136 bands, k·p interpolation between the k-points): 1.8 min on 4 vCPUs (AMD EPYC)."]}}